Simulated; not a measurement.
{"formula": "YPd5As", "space_group": "P4/mmm", "property": "surface energy and work function", "of": {"face": "(1 0 0)", "terminations": ["Pd3As, with YPd2 at 2.04 Å beneath it as cut", "YPd2, with Pd3As at 2.04 Å beneath it as cut"]}, "method": {"name": "r²SCAN on a slab", "program": "dft", "known_error": "In our r²SCAN tests, work functions were 0.2 eV too low on average and up to 0.7 (37 faces of 16 crystals), and five elements' mean surface energies within 21% of measurement; compounds' are untested."}, "notes": ["The surface stress is rough: in our test on one face of a metal, it went from 0.8 to 1.9 N/m with the mesh and the thickness.", "The cut breaks 20.7 Pd–Pd (2.88 to 2.91 Å), 13.8 Y–Pd (2.88 to 2.91 Å) and 6.9 Pd–As (2.52 Å) bonds per nm², for the two new faces together.", "The slab's two sides differ, so its energy and stress are their means, and any pair of numbers is in the order of the terminations.", "The slab is bare and stoichiometric. A learned potential (PET-OMat) chose its cut and starting positions, from which r²SCAN relaxed it, with its middle held. A reconstruction may have been missed, and no other thickness was tried."], "structure": {"cell": {"a": 4.08, "c": 7.109}, "sites": [["Y", "1a", 0, 0, 0], ["Pd", "1c", 0.5, 0.5, 0], ["Pd", "4i", 0, 0.5, 0.2924], ["As", "1d", 0.5, 0.5, 0.5]], "relaxed_in": "r²SCAN", "starting_structure": "a calculated one from the Alexandria database", "slab": {"atoms": 28, "thickness_A": 16.3, "surface_cell": {"a": 4.08, "b": 7.11, "gamma": 90.0}}}, "values": {"mean_surface_energy_J_per_m2": 1.47, "work_function_eV": [4.82, 3.72], "mean_tensile_surface_stress_averaged_over_directions_N_per_m": 1.5, "outer_atoms_move_out_from_slab_middle_A": [{"Pd": -0.1, "As": 0.03}, {"Y": 0.0, "Pd": -0.09}]}, "ground_state": {"method": "r²SCAN", "program": "dft", "energy_above_hull_meV_per_atom": 0, "magnetic_order": "none"}, "notes_on_the_results": {"notes": ["Another cut of this face gives 1.49 J/m²."]}, "run_times": {"this_property": ["The learned potential PET-OMat, first guess at the structure, which DFT may not use (7 atoms): 8 s on 4 vCPUs (AMD EPYC).", "The learned potential PET-OMat, screening and relaxations of candidate slabs, 3 runs (at most 112 atoms): from 30 s (1 face) to 3.2 min (13 faces) on 16 vCPUs, summing to 4.2 min.", "r²SCAN relaxation in a fixed cell, 5 runs (cell with vacuum): from 35 s (28 atoms, 49 k-points, 4 steps) to 1.7 min (28 atoms, 45 k-points, 4 steps) on 16 vCPUs (Intel Xeon), summing to 6.7 min.", "r²SCAN single point, 8 runs: from 40 s (28 atoms, 100 k-points, cell with vacuum) to 2.9 min (56 atoms, 56 k-points, cell with vacuum) on 16 vCPUs, summing to 12 min.", "r²SCAN single point, 2 runs (7 atoms): 58 s (1,792 k-points) and 86 s (1,862 k-points) on 4 vCPUs (Intel Xeon).", "Together these used 6.2 vCPU-hours.", "These runs were for 5 cuts of its faces together."]}}